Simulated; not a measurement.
{"series": "Sc on W's site in different crystals", "what_changes": "the host, in order of its band gap", "about": "These values are gathered from the members' own records, and the series may have further members that aren't given here. A pair of members is compared in the methods that have both. The methods disagree on it if two put it in opposite orders, each by more than any stated margin, and it's otherwise too close to tell if one is within that margin. Signs are counted likewise. A percentage is null where the mean size is within the margin. Agreement between methods doesn't show that they're right.", "quantities": [{"quantity": "the acceptor level, at which it turns negative, in eV above the valence-band top", "methods_and_checks": ["Each member is one guest atom in a supercell at one k-point, corrected for the cell's size, and usually by a larger cell in r²SCAN, which in narrow gaps has four. With VASP its structures were searched for in PBEsol and relaxed in r²SCAN, with rVV10 where that is named. The hybrids HSE06 and DD-RSH-CAM, in our DFT code, start mainly from those and from each other's, and r²SCAN's levels are set against HSE06's band edges, so the three aren't independent. Spin–orbit coupling is left out. Where an element has several sites, members may be on different ones. A value that isn't settled is left out, and the members' own records have further doubts. On 104 measured levels r²SCAN was 14% of the gap off on average, which passed our mark. It missed on 3d metals on a site and in Ge. On 105 measured levels HSE06 was 13% of the gap off on average, which passed our mark. It missed on 3d metals on a site, on interstitials and in Ge. On 98 measured levels DD-RSH-CAM was 16% of the gap off on average, which passed our mark. It missed on 3d metals on a site, on interstitials, in Ge, on single acceptors, on interstitial hydrogen and on 3d metals. The tests of the method as it's run here weren't blind: the calculation, and our rules for which values count, were refined after results on those cases had been seen, though nothing was fitted to them. In earlier blind tests against measurement, all three passed our mark on hydrogen and missed it on single donors, and r²SCAN passed it on 3d metals and missed it on single acceptors. A level in the gap is never negative, so the tally of signs says nothing here."], "members": [{"member": "WSe2 (P6_3/mmc)", "r²SCAN+rVV10": 0.41, "HSE06": 0.35, "DD-RSH-CAM": 0.38}, {"member": "WS2 (P6_3/mmc)", "note": "A hydrogen-like model gives it in each method.", "r²SCAN+rVV10": 0.09, "HSE06": 0.09, "DD-RSH-CAM": 0.09}], "agreement": {"margin": 0.05, "all methods": {"on_each_member's_sign": {"agree": 2, "disagree": 0}, "on_each_pair's_order": {"agree": 1, "disagree": 0}}, "HSE06 against r²SCAN+rVV10": {"on_each_member's_sign": {"agree": 2, "disagree": 0}, "on_each_pair's_order": {"agree": 1, "disagree": 0}, "mean_difference": -0.03, "mean_absolute_difference_as_percent_of_the_mean_size": 12.0, "mean_absolute_difference_in_changes_between_members_as_percent_of_their_mean_size": 18.8}, "DD-RSH-CAM against r²SCAN+rVV10": {"on_each_member's_sign": {"agree": 2, "disagree": 0}, "on_each_pair's_order": {"agree": 1, "disagree": 0}, "mean_difference": -0.015, "mean_absolute_difference_as_percent_of_the_mean_size": 6.0, "mean_absolute_difference_in_changes_between_members_as_percent_of_their_mean_size": 9.4}}}, {"quantity": "formation energy from the elements at 0 K, with the Fermi level in mid-gap, in eV", "methods_and_checks": ["The guest comes from its element at 0 K, and any atom that it replaces returns to its own, so no compound limits their chemical potentials. The Fermi level is in the middle of HSE06's gap, and each method has its own lowest charge there. The elements have r²SCAN's structures and magnetic orders in each method, but for weak moments and moves worth under 0.05 eV, and any change that r²SCAN found in a larger supercell is added in each. Unless it's noted otherwise, the r²SCAN and rev-vdW-DF2 values are VASP's, shifted by our DFT code's difference from it on single points in r²SCAN. The HSE06 value comes from the same code and supercells as its levels, with no dispersion forces. The rev-vdW-DF2 value comes from single points in VASP on r²SCAN's structures and spins, at each charge within 0.5 eV of the lowest in r²SCAN. HSE06's and rev-vdW-DF2's formation energies haven't been checked against measurements."], "members": [{"member": "WSe2 (P6_3/mmc)", "note": "HSE06's value rests on elemental Sc and W, and a hybrid is poorly suited to a metal with partly filled d bands.", "r²SCAN+rVV10": -1.06, "HSE06": -0.96, "rev-vdW-DF2": -0.84}, {"member": "WS2 (P6_3/mmc)", "note": "The charge in mid-gap is −1 in r²SCAN+rVV10, −2 in HSE06, −1 in rev-vdW-DF2. HSE06's value rests on elemental Sc and W, and a hybrid is poorly suited to a metal with partly filled d bands.", "r²SCAN+rVV10": -0.81, "HSE06": -0.72, "rev-vdW-DF2": -0.7}], "agreement": {"margin": 0.1, "all methods": {"on_each_member's_sign": {"agree": 2, "disagree": 0}, "on_each_pair's_order": {"agree": 1, "disagree": 0}}, "HSE06 against r²SCAN+rVV10": {"on_each_member's_sign": {"agree": 2, "disagree": 0}, "on_each_pair's_order": {"agree": 1, "disagree": 0}, "mean_difference": 0.095, "mean_absolute_difference_as_percent_of_the_mean_size": 10.2, "mean_absolute_difference_in_changes_between_members_as_percent_of_their_mean_size": 4.0}, "rev-vdW-DF2 against r²SCAN+rVV10": {"on_each_member's_sign": {"agree": 2, "disagree": 0}, "on_each_pair's_order": {"agree": 1, "disagree": 0}, "mean_difference": 0.165, "mean_absolute_difference_as_percent_of_the_mean_size": 17.6, "mean_absolute_difference_in_changes_between_members_as_percent_of_their_mean_size": 44.0}}}]}